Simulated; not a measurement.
{"step": "AlClF2* → AlF2* + Cl*", "face": "RuAl(100)", "about": "Part of a network of reactions for the thermal atomic layer deposition of RuAl on itself. The slab was cut from the crystal at rev-vdW-DF2's lattice (a = 2.993 Å), and is 8.8 Å thick, with its lowest 57% of atoms held and Al outermost. In rev-vdW-DF2 it had the lowest surface energy of 8 endings of 5 low-index faces that aren't polar, each in its smallest cell, at chemical potentials midway between those of the film's equilibria with its two neighbouring solids. In rev-vdW-DF2's tests of this slab with Cl, CO and an adatom, a finer k-mesh than the energies' moved an energy of adsorption by up to 0.02 eV (0.9%), a wider cell (where the site was the same) by 0.02 eV (0.9%), and more held layers by 0.02 eV (1.2%), where the percentages are of those energies' mean size.", "method": "Plane-wave PAW DFT in our DFT code. rev-vdW-DF2 made the structures and vibrations, from starts that learned potentials proposed, and r²SCAN+rVV10, optB88-vdW and RPBE are single points on those structures. optB88-vdW is close kin to rev-vdW-DF2, so their agreement shows little, and RPBE has no dispersion, so it binds large fragments too weakly. A star marks what is adsorbed. Each fragment is alone in its cell on a clean face, where a film that grows is crowded and rough. Energies are electronic, with no zero-point energy unless they say so. The slab is Al48Ru36, with its lowest 48 atoms held, in a cell of 1.07 nm² by 25 Å, with a dipole correction. Its k-mesh is 2×2 shifted for structures and 3×3 for energies, which are extrapolated from a Gaussian smearing of 0.2 eV. Each energy had a search for lower electronic states. rev-vdW-DF2's also tested for a magnet, and the other methods have spin only where it found one. Wavenumbers are with the slab held still, so by the reduced mass the stretch of a bond to one of its atoms is too low, by up to about half where that atom is much the lighter. Reactants and products are each at their lowest found, and apart, from runs that aren't among those timed here. Free molecules and solids were relaxed in rev-vdW-DF2 too, in cells and meshes of their own, and each method has one cutoff for them and the slab. Atoms count as bonded within 1.22 times the sum of their covalent radii plus 0.1 Å, and hollows of different stacking aren't told apart.", "search": "The learned potential PET-MAD began 18 scans and 40 guesses with the bonds half made, and refined the lowest, which it also tried at 24 other places. Another learned potential climbed from 32 copies of the lowest tops. DFT tried 3 of the lowest paths, and a lower one may exist. Moves between sites and conformers are taken to be faster than the step. One calculator jumped between all these structures, which is the likely cause of any warning on its trajectory's energy.", "known_errors": ["Against 15 barriers of small molecules on Ru, Rh, Ir and NiAl, derived from measurements (three are those of functionals that match molecular beams, one of them RPBE), the mean absolute error was 0.41 eV (46% of the mean size) in rev-vdW-DF2, 0.50 (55%) in r²SCAN+rVV10, 0.35 (39%) in optB88-vdW and 0.16 (18%) in RPBE. On average rev-vdW-DF2 put the 7 from the gas 0.56 eV (77%) too low, the 5 splittings on the surface 0.29 eV (31%) too low and the 3 recombinations 0.28 eV (22%) too high. In rev-vdW-DF2, 29 differences between them of over 0.2 eV (0.87 on average) were 58% off, and 86% had the right sign. So rev-vdW-DF2 missed our pass mark (0.2 eV and 25%, with differences under 50% off and 85% right in sign). RPBE met it. Trends between faces are barely tested. No measured case had a halogen, a precursor or a large ligand, or was on Mo or a silicide.", "In all 26 whole reactions that were checked against tabulated enthalpies (of metal halides, carbonyls and RuO₄), all four methods put the way from the gaseous precursor to the film too far uphill, by a mean 1.6 to 1.9 eV a molecule (47% to 57% of the mean size). Their spread doesn't show this error, and how it's shared among the steps is unknown.", "A random 162 steps were searched again on PET-MAD alone, about three times as hard and from another seed. In rev-vdW-DF2 its top was over 0.1 eV lower (about 14% of a typical barrier) in 24, and that much higher in 11. Only 10 of the lower ones were converged saddles that lead to the products, and those were at most 0.5 eV lower.", "As a test of the program alone, VASP made r²SCAN+rVV10 single points on the same structures for 1099 steps of smaller fragments without spin. Its barriers differed from our DFT code's by a mean 0.004 eV (0.6% of their mean size), and by at most 0.03."], "outcome": "The top is a saddle that was converged on DFT's forces, with a negative curvature along its mode. DFT relaxations from its two sides gave the structures before and after it. Those could stop at 0.05 eV/Å, so either may be a shelf and no true minimum.", "top_above_the_reactants_eV": {"rev-vdW-DF2": 0.85, "r²SCAN+rVV10": 1.26, "optB88-vdW": 0.82, "RPBE": 0.94, "range": "0.44 eV, 45% of their mean size (0.44 eV without RPBE)"}, "top_above_the_free_molecule_eV": {"rev-vdW-DF2": -1.93, "r²SCAN+rVV10": -1.81, "optB88-vdW": -2.03, "RPBE": -1.16, "range": "0.87 eV, 50% of their mean size (0.22 eV without RPBE)", "signs": "agree"}, "reaction_energy_eV": {"rev-vdW-DF2": 0.58, "r²SCAN+rVV10": 1.0, "optB88-vdW": 0.54, "RPBE": 0.56, "range": "0.46 eV, 69% of their mean size (0.46 eV without RPBE)", "signs": "agree"}, "rates": {"about": "By transition-state theory, at kT/h over the highest in free energy of the top and the two sides, with no tunnelling, diffusion or count of equivalent paths. Where two fragments meet, a constant is per site, and is to be multiplied by both coverages. The adsorbate's atoms vibrate harmonically on a rigid slab, with imaginary modes and those under 50 cm⁻¹ raised to that, which understates the entropy of what is loosely bound.", "°C": [200, 300, 400], "forward": {"rev-vdW-DF2_zero_point_change_to_the_top_eV": -0.04, "rev-vdW-DF2_prefactor_over_the_top_at_300_°C_per_s": "5.4e+12", "log10_rate_constant_per_s": {"rev-vdW-DF2": [4.1, 5.7, 6.8], "r²SCAN+rVV10": [-0.3, 2.0, 3.7], "optB88-vdW": [4.4, 5.9, 7.0], "RPBE": [3.1, 4.9, 6.1], "range": [4.7, 3.9, 3.3], "range_without_RPBE": [4.7, 3.9, 3.3]}}, "backward": {"rev-vdW-DF2_zero_point_change_to_the_top_eV": 0.0, "rev-vdW-DF2_prefactor_over_the_top_at_300_°C_per_s": "7.5e+11", "log10_rate_constant_per_s": {"rev-vdW-DF2": [9.1, 9.6, 9.9], "r²SCAN+rVV10": [9.1, 9.6, 9.9], "optB88-vdW": [8.9, 9.4, 9.8], "RPBE": [7.8, 8.5, 9.0], "range": [1.3, 1.1, 0.9], "range_without_RPBE": [0.2, 0.2, 0.1]}}, "from_the_gas": {"about": "Of an ideal gas that is trapped at every collision, and then either leaves or takes this step, on 15 sites a nm².", "collisions_per_site_and_s_at_10_Pa": [8100.0, 7300.0, 6800.0], "log10_chance_per_collision": {"rev-vdW-DF2": [0.0, 0.0, 0.0], "r²SCAN+rVV10": [0.0, 0.0, 0.0], "optB88-vdW": [0.0, 0.0, 0.0], "RPBE": [0.0, 0.0, 0.0], "range": [0.0, 0.0, 0.0], "range_without_RPBE": [0.0, 0.0, 0.0]}}}, "in_rev-vdW-DF2": {"apart": {"AlClF2*": "Al to 4 Al and 1 Ru; F to 1 Al (×2)", "AlF2*": "Al to 4 Al; F to 1 Al (×2)", "Cl*": "Cl to 1 Al"}, "along_the_path": {"before": {"eV_against_the_top_on_the_structures_mesh": -0.89, "parting_Al1–Cl2_Å": 2.14, "bonded": "Al to 4 Al and 1 Ru; F to 1 Al (×2)"}, "top": {"eV_against_the_top_on_the_structures_mesh": 0.0, "parting_Al1–Cl2_Å": 3.4, "bonded": "Al to 4 Al; Cl to 2 Al; F to 1 Al (×2)"}, "after": {"eV_against_the_top_on_the_structures_mesh": -0.17, "parting_Al1–Cl2_Å": 4.85, "bonded": "Al to 4 Al; Cl to 1 Al; F to 1 Al (×2)"}}, "at_the_top": {"bonds_to_the_slab_Å": {"Al1–Al(s)": [2.78, 2.9, 3.08, 3.16], "Cl2–Al(s)": [2.38, 2.68], "F3–Al(s)": [1.85], "F4–Al(s)": [1.87]}, "own_bonds_Å": {"Al1–F3": 1.88, "Al1–F4": 1.9}, "bader_charge_e": -1.89, "bader_charges_e": {"Al1": 0.91, "Cl2": -0.86, "F3": -0.98, "F4": -0.97}, "work_function_eV": {"clean": 3.36, "with_it": 4.18}, "largest_move_of_a_slab_atom_Å": 0.15, "wavenumbers_cm-1": "34i 93 108 120 149 156 212 256 320 341 389 422", "structure_Å": "Al1 0.00 0.00 2.16; Cl2 1.61 -2.99 2.16; F3 -0.14 1.86 1.94; F4 1.88 0.22 1.96; Al(s) 0.69 -2.28 0.08; Al(s) -0.20 2.03 0.10; Al(s) 2.31 0.28 0.15; Al(s) -1.82 -0.57 0.14; Al(s) 3.06 -3.82 0.06"}}, "notes": ["No barrier was sought between the gas and its adsorbed state."], "run_times": ["a search for a fragment's poses with the learned potential PET-MAD (88 atoms): 640 s on 16 vCPUs (Intel Xeon).", "a search for a step's saddles with the learned potential PET-MAD (88 atoms): 733 s on 16 vCPUs (Intel Xeon).", "rev-vdW-DF2 search for a saddle and its ends in our DFT code, with the learned potential PET-MAD choosing the steps, 2 runs (88 atoms): 379 to 986 s each on 16 vCPUs (AMD EPYC, Intel Xeon).", "rev-vdW-DF2 relaxation of a slab in our DFT code (84 atoms): 28 s on 16 vCPUs (AMD EPYC).", "rev-vdW-DF2 single point on a slab in our DFT code, with a search for lower electronic states, 3 runs (84 to 88 atoms): 19 to 228 s each on 16 vCPUs (AMD EPYC).", "r²SCAN+rVV10 single point on a slab in our DFT code, with a search for lower electronic states, 2 runs (84 to 88 atoms): 89 to 115 s each on 16 vCPUs (AMD EPYC).", "optB88-vdW single point on a slab in our DFT code, with a search for lower electronic states, 2 runs (84 to 88 atoms): 42 to 46 s each on 16 vCPUs (AMD EPYC).", "RPBE single point on a slab in our DFT code, with a search for lower electronic states, 2 runs (84 to 88 atoms): 21 to 28 s each on 16 vCPUs (AMD EPYC).", "searches for saddles and their ends with a learned potential, and not DFT (88 atoms): 24 s on one shared H100.", "rev-vdW-DF2 force constants of an adsorbate by finite differences in our DFT code (88 atoms): 551 s on 16 vCPUs (Intel Xeon)."]}